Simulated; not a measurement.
{"formula": "ScAuZn", "space_group": "P-6m2", "property": "relaxed structure and formation energy", "method": {"name": "r²SCAN", "program": "our DFT code", "known_error": "On alloys and other crystals with few anions or none in our tests, it missed measured formation enthalpies by 0.05 eV per atom and volumes by 1.5% on average. Its competing phases and elements may have used any of our builds. Put on one zero, their energies agreed within 0.13 meV per atom in nine of ten, but about one magnetic run in fifty ended in another state."}, "notes": ["A learned potential took the relaxation's first steps, and DFT finished it. No distortion of lower symmetry was looked for, except any that an order of spins or orbitals brings, so the crystal may be unstable against one.", "The values with spin–orbit coupling rest on a further run, with no atom moved. All the others leave it out. In our tests on six compounds, our DFT code and VASP differed by 0.01 eV per atom on average in the coupling's effect on the formation energy.", "In our tests the cohesive energies of 22 transition metals missed by 0.4 eV per atom on average, and a compound carries its elements' errors in proportion.", "The states at the Fermi level are averaged over about 0.1 eV.", "The formation energy is relative to hcp Sc (ferromagnetic in r²SCAN, unlike the real metal; the moments lower that metal by about 40 meV per Sc atom), fcc Au and hcp Zn."], "structure": {"cell": {"a": 4.432, "c": 3.169}, "sites": [["Sc", "1a", 0, 0, 0], ["Au", "1d", "1/3", "2/3", 0.5], ["Zn", "1f", "2/3", "1/3", 0.5]], "relaxed_in": "r²SCAN", "before_relaxation": {"source": "a calculated one from the Alexandria database", "space_group": "P-6m2", "cell": {"a": 4.477, "c": 3.178}, "sites": [["Sc", "1a", 0, 0, 0], ["Au", "1d", "1/3", "2/3", 0.5], ["Zn", "1f", "2/3", "1/3", 0.5]]}}, "values": {"formation_energy_eV_per_atom": -0.638, "energy_above_hull_meV_per_atom": 37, "cohesive_energy_eV_per_atom": 3.61, "band_gap_eV": 0.0, "states_at_fermi_level_per_eV_per_atom": 0.47, "unenhanced_sommerfeld_coefficient_mJ_per_K2_per_mol_of_atoms": 1.11, "density_g_per_cm3": 9.47, "volume_Å3_per_atom": 17.96, "magnetic_order": "none", "formation_energy_with_spin_orbit_eV_per_atom": -0.665, "band_gap_with_spin_orbit_eV": 0.0, "states_at_fermi_level_with_spin_orbit_per_eV_per_atom": 0.46, "dimensions_of_bonding": 3, "is_polar": false, "nearest_neighbours_Å": {"Au–Zn": 2.56, "Sc–Au": 3.01}, "neighbours": {"Sc": "6 Au at 3.01 Å, 6 Zn at 3.01 Å and 2 Sc at 3.17 Å", "Au": "3 Zn at 2.56 Å, 6 Sc at 3.01 Å and 2 Au at 3.17 Å", "Zn": "3 Au at 2.56 Å, 6 Sc at 3.01 Å and 2 Zn at 3.17 Å"}, "lowest_mixture_of_other_formulas": [{"formula": "ScZn3", "space_group": "Pnma", "share_of_atoms": 0.444, "formation_energy_eV_per_atom": -0.359, "structure_is_by_analogy": true}, {"formula": "ScAu2", "space_group": "I4/mmm", "share_of_atoms": 0.333, "formation_energy_eV_per_atom": -0.874, "structure_is_from": "the Materials Project"}, {"formula": "ScAu", "space_group": "Cmcm", "share_of_atoms": 0.222, "formation_energy_eV_per_atom": -0.86, "structure_is_by_analogy": true}], "energy_above_that_mixture_meV_per_atom": 4}, "notes_on_the_results": {"notes": ["The hull is built from a list of measured and predicted phases of these elements, in the same method. Most of those were relaxed by a learned potential and then loosely by DFT, which in a few left the potential's cell as it was. Where a further search of such a phase's structure and magnetic order ended lower and lowers the hull, that result counts.", "The crystal lies 37 meV per atom above another structure of this formula, one from OQMD in space group P-62m. That structure has a formation energy of −0.675 eV per atom and 18.0 Å³ per atom, and is listed with 9 atoms in its primitive cell.", "The ScAu in the mixture lies 5 meV per atom below a measured form, which is in space group Pm-3m (COD 1510291).", "No lower state came from starting with parallel or opposed spins."]}, "run_times": {"relaxation_and_ground_state": ["The learned potential PET-MAD, first guess at the structure, which DFT may not use (3 atoms): 12 s on 4 vCPUs (AMD EPYC).", "Our DFT code, r²SCAN single point, 9 runs: from 6 s (3 atoms, 704 k-points, light settings) to 31 s (6 atoms, 352 k-points, spin-polarised, light settings) on 4 vCPUs (Intel Xeon), summing to 2.1 min.", "Our DFT code, r²SCAN relaxation (3 atoms, 972 k-points, 4 steps): 12 s on 4 vCPUs (Intel Xeon).", "Our DFT code, r²SCAN relaxation (3 atoms, 4,725 k-points, 7 steps): 20 s on 16 vCPUs (Intel Xeon).", "Our DFT code, r²SCAN single point with band energies (3 atoms, 972 k-points, bands at 317 k-points): 14 s on 4 vCPUs (Intel Xeon).", "Our DFT code, r²SCAN single point with density of states (3 atoms, 3,042 k-points): 20 s on 4 vCPUs (Intel Xeon).", "Our DFT code, r²SCAN+SOC single point with density of states (3 atoms, 3,042 k-points): 17 s on 16 vCPUs (Intel Xeon).", "Together these used 22 vCPU-minutes."]}}